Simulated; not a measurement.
{"formula": "CsBr", "space_group": "Pm-3m", "property": "phonon spectrum", "method": {"name": "harmonic phonons by finite displacements in r²SCAN+rVV10", "program": "The DFT code for the forces and phonopy 4.13 for the interpolation, with our own scripts for the force constants and sums", "known_error": "In our tests of r²SCAN on insulators without moments, the highest optical frequency at Γ, without any longitudinal shift, was typically 1.3% from the measured one (91 crystals) and the entropy at 298 K 1.2% (62), with nine in ten within about 6 and 4%, but one soft polar mode was 30% too low."}, "notes": ["The force constants are from frozen waves at 14 distinct wavevectors, on a superlattice that is at least 24 Å across.", "The LO–TO splitting is from Born charges and ε∞ found by perturbation theory with r²SCAN.", "The optical frequencies at Γ are without the shift of the longitudinal modes.", "The sums over the modes are given whether or not the crystal survives to each temperature, and leave out anharmonicity and thermal expansion.", "An instability between the calculated wavevectors could be missed, as could a weak one to a uniform strain.", "The Debye temperature is that of a Debye spectrum with the same mean frequency, and can lie far from the usual one, which rests on the sound waves.", "The dispersion's lines are in the reciprocal axes of the conventional cell, and run from Γ up to the wave that doubles the primitive cell. A point with * is interpolated, which is least sure for the lowest branches, and can make a real mode imaginary. At ζ = 0 the longitudinal modes have their shift for that direction.", "The remaining notes are on the crystal's structure and ground state.", "The gap of a halide in r²SCAN+rVV10 is typically 25 to 35% too narrow, by our tests."], "caution": "The crystal's structure or ground state is in some doubt; see the notes after the results.", "structure": {"cell": {"a": 4.261}, "sites": [["Cs", "1a", 0, 0, 0], ["Br", "1b", 0.5, 0.5, 0.5]], "relaxed_in": "r²SCAN+rVV10", "starting_structure": "a measured one from the Crystallography Open Database"}, "values": {"has_imaginary_modes": false, "highest_frequency_cm-1": 116, "optical_frequencies_at_gamma_cm-1": [79, 79, 79], "highest_longitudinal_frequency_at_gamma_cm-1": 116, "frequencies_at_zone_boundary_cm-1": {"M": [42, 51, 51, 61, 91, 91], "X": [45, 45, 66, 66, 79, 97], "R": [62, 62, 62, 85, 85, 85]}, "dispersion_cm-1": {"(ζ, 0, 0)": {"ζ = 0": [0, 0, 0, 79, 79, 116], "ζ = 1/8*": [15, 15, 26, 77, 77, 114], "ζ = 1/4": [29, 29, 50, 74, 74, 110], "ζ = 3/8*": [40, 40, 69, 69, 69, 103], "ζ = 1/2": [45, 45, 66, 66, 79, 97]}, "(ζ, ζ, 0)": {"ζ = 0": [0, 0, 0, 79, 79, 116], "ζ = 1/8*": [20, 21, 36, 76, 81, 110], "ζ = 1/4": [35, 38, 63, 70, 85, 94], "ζ = 3/8*": [42, 48, 62, 63, 88, 89], "ζ = 1/2": [42, 51, 51, 61, 91, 91]}, "(ζ, ζ, ζ)": {"ζ = 0": [0, 0, 0, 79, 79, 116], "ζ = 1/8": [26, 26, 42, 79, 79, 105], "ζ = 1/4": [46, 46, 63, 81, 81, 84], "ζ = 3/8": [58, 58, 58, 84, 84, 85], "ζ = 1/2": [62, 62, 62, 85, 85, 85]}}, "density_of_states": {"bin_width_cm-1": 10, "percent_of_modes": [0, 1, 2, 6, 16, 16, 16, 14, 20, 7, 2, 0]}, "mean_frequency_cm-1": 66, "mean_frequency_by_element_cm-1": {"Cs": 56, "Br": 76}, "debye_temperature_of_the_mean_frequency_K": 126, "widest_gap_cm-1": 0, "zero_point_energy_meV_per_atom": 12.3, "vibrational_free_energy_meV_per_atom": {"50 K": 10, "100 K": -2, "200 K": -41, "298 K": -92, "600 K": -294, "1000 K": -622}, "vibrational_entropy_J_per_K_mol_atoms": {"50 K": 13.9, "100 K": 28.6, "200 K": 45.1, "298 K": 54.9, "600 K": 72.3, "1000 K": 85.0}, "isochoric_heat_capacity_J_per_K_mol_atoms": {"50 K": 18.5, "100 K": 23.0, "200 K": 24.4, "298 K": 24.7, "600 K": 24.9, "1000 K": 24.9}, "isochoric_specific_heat_at_298_K_J_per_g_K": 0.232, "mean_on_site_force_constant_N_per_m": {"Cs": 27, "Br": 28}, "rms_displacement_along_one_axis_at_298_K_Å": {"Cs": 0.156, "Br": 0.15}, "rms_displacement_along_one_axis_at_0_K_Å": {"Cs": 0.05, "Br": 0.055}}, "measured": ["The measured heat capacity is 26.45 J/(K·mol of atoms), at 298 K (quoted by the CRC Handbook of Chemistry and Physics, 2000).", "The measured standard entropy is 56.55 J/(K·mol of atoms), at 298 K (quoted by the CRC Handbook of Chemistry and Physics, 2000).", "The measured highest infrared-active phonon that isn't an LO mode is 74 cm⁻¹, at room temperature, by far-infrared transmission, on a film (Fuller, thesis, 1965).", "A measured heat capacity is at constant pressure, and so tends to lie above one at constant volume. It also includes any share of the spins and of the conduction electrons.", "A measured entropy includes any share of the spins and of the conduction electrons, and what expansion adds, which a value at a fixed volume leaves out.", "A measured frequency includes anharmonicity, which a harmonic one leaves out, and a mode that the measurement doesn't see can lie higher.", "Measured: Debye temperature 125 K (from measurements near half the Debye temperature).", "Measured: Debye temperature 136 K (from elastic constants).", "Measured: Debye temperature 136.5 K (CsCl structure, 300 K, from elastic constants, Hill average of single-crystal constants).", "Measured: heat capacity 52.9 J/(mol K) (298 K).", "Measured: heat capacity 52.9 J/(mol K), or 26.4 J/(K·mol of atoms) (298 K).", "Measured: heat capacity 52.93 J/(mol K) (298 K).", "Measured: highest zone-centre phonon 76.39 cm⁻¹ (measured phonon dispersion).", "Measured: standard entropy 113 J/(mol K), or 56.5 J/(K·mol of atoms) (298 K).", "Measured: standard entropy 112 J/(mol K) (298 K).", "Measured: standard entropy 112 J/(mol K), or 56 J/(K·mol of atoms) (298 K).", "Measured: zone-centre LO phonon 112 cm⁻¹ (infrared reflectivity oscillator fit)."], "ground_state": {"method": "r²SCAN+rVV10", "program": "dft", "energy_above_hull_meV_per_atom": 0, "magnetic_order": "none"}, "notes_on_the_results": {"notes": ["The zone's boundary is listed only where a wave doubles the cell. The softest mode there has 100% of its kinetic energy on Cs. Cs moves furthest.", "The spectrum has no gap wider than 6 cm⁻¹.", "The remaining notes are on the crystal's structure and ground state.", "Only estimates put some other structures of this formula higher, so one may still be lower. They rest on stored DFT results in the DFT code's r²SCAN, shifted by a fit to the scale of the DFT code's r²SCAN+rVV10. Only the shift depends on structures that a learned potential relaxed."]}, "run_times": {"this_property": ["r²SCAN+rVV10 single point, 19 runs: from 5 s (2 atoms, 128 k-points) to 23 s (16 atoms, 16 k-points) on 4 vCPUs (AMD EPYC), summing to 4.5 min.", "r²SCAN DFPT permittivity and Born charges with their ground state (2 atoms, 108 k-points, further k-points of its own for the field's response): 9 s on 4 vCPUs (AMD EPYC).", "phonopy, phonon spectrum and thermal properties from given force constants (2 atoms): 2 s on 4 vCPUs (AMD EPYC).", "phonopy, phonon density of states from given force constants (2 atoms): 2 s on 4 vCPUs (AMD EPYC).", "phonopy, phonon dispersion from given force constants (2 atoms): 2 s on 4 vCPUs (AMD EPYC).", "Together these used 19 vCPU-minutes."]}}